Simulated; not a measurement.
{"formula": "CaVO3", "space_group": "Pnma", "property": "refractive index and optical absorption", "method": {"name": "r²SCAN+U by independent particles, moved to HSE06's gap, without excitons, local fields, phonons or spin–orbit coupling", "program": "dft", "known_error": "We have no test on magnets, and in our tests on 54 other crystals with direct gaps over 1.2 eV, it missed the refractive index measured below the gap by 3% on average."}, "notes": ["HSE06 can hold up moments and open a false gap in a compound that is really a metal, as many with one d electron or a mixed valence are.", "The onsets share the error of HSE06's gap. In our tests on seven magnetic oxides of Ti or V, HSE06's gap was 0.9 to 2.2 eV wider than the measured one.", "Coordinates of k are in the reciprocal axes of the conventional cell.", "The remaining notes are on the crystal's structure and ground state.", "r²SCAN+U can choose the wrong magnetic order, or give one to a crystal that really has none.", "A U can give moments to a compound with one d electron that really has none, as it does the metal SrVO₃, and VO₂, whose ions really pair."], "caution": "Some of these results are doubtful; see the notes after them.", "structure": {"cell": {"a": 5.304, "b": 7.666, "c": 5.296}, "sites": [["Ca", "4c", 0.036, 0.25, 0.4959], ["V", "4a", 0, 0, 0], ["O", "4c", 0.4849, 0.25, 0.5682], ["O", "8d", 0.2188, 0.5347, 0.7016]], "relaxed_in": "r²SCAN+U (U = 1 eV on V)", "starting_structure": "a calculated one from the Materials Project"}, "values": {"refractive_index_at_long_wavelengths": 2.51, "electronic_permittivity": 6.31, "refractive_index_at_589_nm": 2.94, "refractive_index_at_589_nm_by_polarisation": {"along a": 3.19, "along b": 2.51, "along c": 3.09}, "birefringence_at_long_wavelengths": 0.27, "birefringence_at_589_nm": 0.689, "abbe_number": null, "onset_of_direct_absorption_at_1_per_μm_eV": 1.94, "onset_above_band_gap_eV": 0.22, "onset_of_direct_absorption_at_10_per_μm_eV": 2.54, "direct_absorption_at_589_nm_per_μm": 8.3, "efficiency_of_an_ideal_solar_cell_0.5_μm_thick_by_direct_absorption_percent": 20.9}, "ground_state": {"method": "r²SCAN+U", "program": "dft", "energy_above_hull_meV_per_atom": 0, "magnetic_order": "antiferromagnetic"}, "notes_on_the_results": {"notes": ["Every transition is moved up by 1.27 eV, which makes the least direct gap 1.76 eV, as in HSE06. The band gap in HSE06 is 1.72 eV, and without phonons nothing is absorbed between the two.", "The transition across r²SCAN+U's least direct gap, at the zone-boundary point k = (0, 0.5, 0), is forbidden or nearly so: its Kane energy 2|p|²/m is under 0.01 eV. The first transition at that point whose mean Kane energy is 1 eV or more lies 2.63 eV higher.", "The polarisations' onsets lie close together: their spread, from where one reaches 1 per μm to where all do, is 0.03 eV.", "Up to 9 eV, the mean ε₂, smoothed, has peaks of 8.2 at 2.8 eV, 2.7 at 3.6 eV and 7.0 at 4.8 eV.", "Light of 589 nm lies above the direct gap, so the index there is the real part of a complex one, which we haven't tested and which can change fast with the wavelength. The mean index rises by 0.2276 from 656 to 486 nm, for an Abbe number of 8.5, which doesn't count, since the crystal absorbs at or near those wavelengths.", "Sunlight (AM1.5G) offers 21.9 mA/cm² above the band gap of 1.72 eV, of which a film 500 nm thick on a mirror, with no reflection at its front, absorbs 16.0. With only the radiative loss of a perfect absorber with that gap, a film's efficiency would be 20.9%. That is as uncertain as the absorption near the edge.", "The shift exceeds the gap that it corrects, so the strength of the absorption near the edge is uncertain. Where that absorption is strong, the index is uncertain too, even at long wavelengths. In a magnet one shift for all transitions is crude, and those within an ion's own shell, which colour many such crystals, are missing."]}, "run_times": {"this_property": ["HSE06 single point with band energies (20 atoms, 32 k-points, bands at 2 k-points, spin-polarised): 5.7 min on 16 vCPUs (AMD EPYC).", "r²SCAN+U single point with independent-particle optics, 2 runs (20 atoms, 200 k-points, spin-polarised): 55 s (1 k-point for the optics, 63 empty bands) and 19 min (92 empty bands) on 16 vCPUs.", "Together these used 6.8 vCPU-hours."]}}